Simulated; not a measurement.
{"formula": "YHfNi10", "space_group": "Pmmm", "property": "electric field gradients and quadrupole couplings", "method": {"name": "r²SCAN", "program": "our DFT code", "known_error": "In our tests on 74 crystals, none a known magnet or with a U, 83 quadrupole couplings lay typically 10% from the measured ones, but small ones can be far off, and in four salts with nearly degenerate d orbitals Fe's Mössbauer splittings were mostly 1.6 to 3 times too large."}, "notes": ["The gradients are for atoms at rest. Vzz is the tensor's principal value of largest size. A coupling is the size of eQVzz/h, for the isotope's tabulated quadrupole moment Q (Stone, IAEA, INDC(NDS)-0833, 2021). A site's number counts its element's sites in the structure's order.", "Spin–orbit coupling is left out, which can move the gradients at and beside Hf. In our tests it moved some heavy elements' by next to nothing, and Bi's in Bi₂Se₃ by over half.", "The gradients are those of the magnetic state, whose order, uneven filling of the orbitals or slight distortion can give a site a gradient or an asymmetry that the structure's symmetry forbids. Where it makes a site's atoms differ, the largest is given. An NQR line leaves out the hyperfine field of that order, which would split it."], "caution": "Some of these results are doubtful; see the notes after them.", "structure": {"cell": {"a": 3.914, "b": 4.755, "c": 8.252}, "sites": [["Y", "1a", 0, 0, 0], ["Hf", "1g", 0, 0.5, 0.5], ["Ni", "1d", 0.5, 0, 0.5], ["Ni", "1f", 0.5, 0.5, 0], ["Ni", "2q", 0, 0, 0.3406], ["Ni", "2r", 0, 0.5, 0.1764], ["Ni", "4v", 0.5, 0.2543, 0.2572]], "relaxed_in": "r²SCAN", "starting_structure": "a calculated one from the Alexandria database"}, "values": {"sites": {"Y": {"Vzz_1e21_V_per_m2": 7.09, "asymmetry": 0.04}, "Hf": {"Vzz_1e21_V_per_m2": 25.3, "asymmetry": 0.08, "Vzz_axis": "along a", "isotope": "177Hf", "quadrupole_coupling_size_MHz": 2059, "highest_NQR_line_MHz": 441}, "Ni1": {"Vzz_1e21_V_per_m2": -1.32, "asymmetry": 0.99, "isotope": "61Ni", "quadrupole_coupling_size_MHz": 5.16, "highest_NQR_line_MHz": 2.98}, "Ni2": {"Vzz_1e21_V_per_m2": -2.14, "asymmetry": 0.52, "isotope": "61Ni", "quadrupole_coupling_size_MHz": 8.39, "highest_NQR_line_MHz": 4.38}, "Ni3": {"Vzz_1e21_V_per_m2": 0.99, "asymmetry": 0.51, "isotope": "61Ni", "quadrupole_coupling_size_MHz": 3.88, "highest_NQR_line_MHz": 2.02}, "Ni4": {"Vzz_1e21_V_per_m2": -0.64, "asymmetry": 0.22, "isotope": "61Ni", "quadrupole_coupling_size_MHz": 2.5, "highest_NQR_line_MHz": 1.26}, "Ni5": {"Vzz_1e21_V_per_m2": -1.56, "asymmetry": 0.76, "isotope": "61Ni", "quadrupole_coupling_size_MHz": 6.1, "highest_NQR_line_MHz": 3.33}}}, "ground_state": {"method": "r²SCAN", "program": "our DFT code", "energy_above_hull_meV_per_atom": 34, "magnetic_order": "ferromagnetic"}, "notes_on_the_results": {"notes": ["The gradient at Ni1, Ni2, Ni3, Ni4 and Ni5 is less sure than the known error says. In our repeats of gradients over 0.3 × 10²¹ V/m² that passed our other checks, our DFT code's and VASP's sizes differed by over a quarter at 17 of 48 sites of Ni and 12 of 44 of Ir, against 4% of all others.", "At Y, Ni1, Ni2, Ni3, Ni4 and Ni5, a coarser mesh of k-points may change the gradient by up to a quarter, or by 0.04 × 10²¹ V/m² where it is small.", "Where the asymmetry is near 1, Vzz's sign and axis say little.", "The remaining notes are on the crystal's structure and ground state.", "DFT often gives a metal weak moments that the real one lacks, so this one's may not be real."]}, "run_times": {"this_property": ["Our DFT code, r²SCAN single point with electric field gradients, 2 runs (12 atoms, spin-polarised): 58 s (576 k-points) and 1.9 min (1,200 k-points) on 16 vCPUs."]}}